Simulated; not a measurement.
{"formula": "SrCaSi", "space_group": "Pnma", "property": "Seebeck coefficient against doping and temperature", "of": {"carriers": "holes"}, "method": {"name": "Boltzmann equation at a constant relaxation time, on r²SCAN's bands with spin–orbit coupling", "program": "The DFT code and BoltzTraP2 26.3.1", "known_error": "In our tests on 18 doped crystals with gaps under 1 eV in r²SCAN, it missed 76 measured coefficients by 24 μV/K in the median, and nine in ten by under 100. Our checks add no k-points between the lines that a note describes, so a value can occasionally be off by several times what they show, above all where many bands cross near an edge, as in a supercell."}, "notes": ["Each mass is that of one parabolic band with as many holes and the same conductivity or Seebeck coefficient. Those are of the holes alone, and count the undoped crystal's own among them.", "The values without an axis are for grains of all orientations side by side.", "While one sign of carrier conducts, the coefficient depends on how the relaxation time changes with energy, and not on its length. The second set of values has scattering in proportion to the density of states, which in doped crystals missed measurements by more, nearly always falling short, and sometimes had the wrong sign.", "The highest power factor is sought among the dopings of 10¹⁷ to 10²¹ per cm³ that give the coefficient the carriers' own sign, and leave the Fermi level within 0.5 eV of the gap.", "Doping only moves the Fermi level in the static crystal's bands, which is crude at 10²¹ per cm³. Phonon drag and polarons are left out, and whether the crystal can be so doped or so heated isn't calculated."], "caution": "Some of these results are doubtful; see the notes after them.", "values": {"net_doping_per_cm3": [1e+18, 1e+19, 1e+20, 1e+21], "seebeck_coefficient_microvolt_per_K": {"300 K": [578, 381, 195, 56], "600 K": [636, 475, 280, 110], "900 K": [-162, 406, 338, 158]}, "seebeck_coefficient_with_scattering_by_density_of_states_microvolt_per_K": {"300 K": [519, 323, 141, 11], "600 K": [256, 408, 218, 45], "900 K": [-398, -164, 255, 86]}, "seebeck_coefficient_by_axis_microvolt_per_K": {"a": {"300 K": [560, 363, 176, 46], "600 K": [641, 453, 259, 87], "900 K": [131, 463, 313, 130]}, "b": {"300 K": [602, 405, 216, 61], "600 K": [633, 493, 298, 123], "900 K": [-228, 377, 354, 172]}, "c": {"300 K": [606, 408, 218, 80], "600 K": [615, 510, 316, 143], "900 K": [-342, 304, 377, 198]}}, "conductivity_over_relaxation_time_1e18_per_ohm_m_s": {"300 K": [0.034, 0.34, 3.2, 23], "600 K": [0.026, 0.25, 2.4, 18], "900 K": [0.14, 0.21, 1.7, 14]}, "conductivity_over_relaxation_time_by_axis_1e18_per_ohm_m_s": {"a": {"300 K": [0.06, 0.59, 5.3, 30], "600 K": [0.038, 0.37, 3.5, 23], "900 K": [0.097, 0.25, 2.3, 16]}, "b": {"300 K": [0.038, 0.38, 3.9, 34], "600 K": [0.035, 0.34, 3.3, 27], "900 K": [0.26, 0.31, 2.5, 21]}, "c": {"300 K": [0.0052, 0.052, 0.53, 5.2], "600 K": [0.0053, 0.05, 0.49, 4.5], "900 K": [0.062, 0.055, 0.41, 3.7]}}, "undoped_seebeck_coefficient_microvolt_per_K": {"600 K": -325, "900 K": -258}, "undoped_seebeck_coefficient_with_scattering_by_density_of_states_microvolt_per_K": {"600 K": -584, "900 K": -388}, "undoped_seebeck_coefficient_by_axis_microvolt_per_K": {"a": {"600 K": 126, "900 K": -8}, "b": {"600 K": -428, "900 K": -304}, "c": {"600 K": -521, "900 K": -393}}, "undoped_conductivity_over_relaxation_time_1e18_per_ohm_m_s": {"600 K": 0.0096, "900 K": 0.16}, "undoped_conductivity_over_relaxation_time_by_axis_1e18_per_ohm_m_s": {"a": {"600 K": 0.006, "900 K": 0.096}, "b": {"600 K": 0.019, "900 K": 0.31}, "c": {"600 K": 0.0041, "900 K": 0.076}}, "undoped_carriers_of_each_sign_per_cm3": {"600 K": 8.4e+16, "900 K": 1.8e+18}, "fermi_level_below_the_valence_band_top_eV": {"300 K": [-0.11, -0.05, 0.02, 0.15], "600 K": [-0.29, -0.17, -0.04, 0.12], "900 K": [-0.43, -0.31, -0.14, 0.07]}, "conductivity_mass_in_electron_masses": {"300 K": [0.82, 0.82, 0.88, 1.2], "600 K": [1.1, 1.1, 1.2, 1.5], "900 K": [1.6, 1.6, 1.6, 2.0]}, "seebeck_mass_in_electron_masses": {"300 K": [1.9, 1.9, 2.0, 1.9], "600 K": [2.0, 2.0, 2.0, 2.0], "900 K": [2.1, 2.1, 2.2, 2.2]}, "highest_power_factor_over_relaxation_time_1e10_W_per_m_K2_s": {"300 K": 13, "600 K": 26, "900 K": 35}, "doping_at_that_power_factor_per_cm3": {"300 K": 2e+20, "600 K": 4e+20, "900 K": 8e+20}, "seebeck_coefficient_at_that_power_factor_microvolt_per_K": {"300 K": 148, "600 K": 169, "900 K": 177}, "gap_of_these_bands_eV": 0.69}, "structure": {"cell": {"a": 8.098, "b": 4.933, "c": 9.097}, "sites": [["Sr", "4c", 0.0222, 0.25, 0.1794], ["Ca", "4c", 0.1475, 0.25, 0.5744], ["Si", "4c", 0.2681, 0.25, 0.895]], "relaxed_in": "r²SCAN", "starting_structure": "a measured one from the Crystallography Open Database"}, "ground_state": {"method": "r²SCAN", "program": "dft", "energy_above_hull_meV_per_atom": 0, "magnetic_order": "none"}, "notes_on_the_results": {"notes": ["The undoped crystal's own electrons and holes change the coefficient by 10 μV/K or more up to 10¹⁸ per cm³ at 600 K and up to 10¹⁹ at 900 K, and the second set's often at heavier doping and lower temperature too. Those values, of which some even have their sign reversed, hang on the gap, and on giving electrons and holes the same relaxation time. r²SCAN usually makes a gap too narrow.", "The bands have a gap of 0.69 eV, against a gap of 0.69 eV without spin–orbit coupling.", "Within 0.3 eV of their top, the valence bands have maxima at a point near k = (0, 0.04, 0) (2 valleys) and at the zone-boundary point k = (0, 0, 0.5) (one valley, shared by 2 bands, 0.18 eV lower). Here k is in the reciprocal axes of the conventional cell. Valleys with a barrier of under 15 meV between them count as one. Where two bands cross, the interpolation can make the crossing look like a valley.", "The sums count the calculated bands' states within 1.2 eV of the band edges, with BoltzTraP2's limit on the Fermi function's argument (fd._FD_XMAX) set to 60. For the second set, our script finds the mean squared velocity at each energy in bins of 0.005 meV, on up to eight randomly shifted k-meshes.", "BoltzTraP2 interpolated the bands from 630 k-points that symmetry leaves distinct, and misses further points near the edges by about 2 meV. The crystal's lattice planes lie up to 9.1 Å apart, so each k-point near a band edge was put on a line of 12 across the zone, at right angles to those planes. As a check, the sums were repeated with lines of half as many, and with a Fourier series that is smoother from one line to the next, each time with other random shifts. That changes the given tables of Seebeck coefficients and conductivities by 4% or less, with a coefficient's size taken as at least 86 μV/K and at most 500.", "The undoped values hang on the gap, and the coefficient above all on the assumption that electrons and holes have the same relaxation time. At 600 K they hold only for a perfect crystal, since a real one's defects can outnumber so few carriers. At 300 K so few carriers cross the gap that they aren't given.", "The remaining notes are on the crystal's structure and ground state.", "At its size, the gap in r²SCAN is typically 20 to 40% too narrow, by our tests, and can be under half the real one."]}, "run_times": {"this_property": ["r²SCAN+SOC single point with band energies, 6 runs (12 atoms, 54 k-points): from 18 s (bands at 28 k-points) to 78 s (bands at 179 k-points) on 16 vCPUs, summing to 4.2 min.", "BoltzTraP2, band interpolation and Boltzmann transport, 3 runs (12 atoms, 17 bands): from 17 s to 29 s (both of those: 630 irreducible k-points) on 4 vCPUs (AMD EPYC), summing to 72 s.", "BoltzTraP2, band interpolation and search for valleys (12 atoms, 17 bands, 278 irreducible k-points): 6 s on 4 vCPUs (Intel Xeon).", "Together these used 72 vCPU-minutes."]}}